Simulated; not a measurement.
{"material": "amorphous Si₆₃Al₃₇ oxide", "family": "silicate glasses and oxynitrides", "design": {"base": "Al", "second": "Si", "second_percent": 63, "third": null, "third_percent": 0, "fourth": null, "fourth_percent": 0, "nitrogen": 0}, "nominal_atomic_percent": {"Al": 13.14, "O": 64.48, "Si": 22.38}, "method": "One cell of this glass, which learned potentials quenched from the melt and DFT then relaxed. One cell's values scatter about the glass's. Springs kept the hot anions from pairing. So fast a quench leaves more disorder than a real glass has, and the composition may really crystallise or unmix. VASP then calculated the cells in r²SCAN+rVV10 at one k-point, without spin. A cell counts as relaxed if no force is over 0.15 eV/Å. A learned potential proposes how the ions follow a strain or a field, and directions in which it slides are pinned. That can leave one cell's modulus a fifth too high. The moduli are Voigt's averages, an upper bound. Neighbours are counted within 1.32 times the cation's usual distance to its three nearest anions, and their means are over the cations. The mean bond length averages each kind of bond's median. The formation energy is from the elements' crystals and molecules, whose runs had their own cutoff and k-meshes, with no correction. The electrons' responses are plain r²SCAN's. The spectrum is of independent electrons on a finer mesh, with the empty bands raised by HSE06's shift. Tauc's line is fitted where α is 30,000 to 200,000 per cm, and no gap is given where it ends well below the cells' lowest transitions. The index is at 633 nm, from ε∞ in a finite field, with that spectrum's dispersion.", "check_against_measurements": {"summary": "Against measurements on dense films and bulk glasses of oxides and oxynitrides, this method's mean error, and its root-mean-square error in a change, were: density 1% low and 5% (45 cases); Young's modulus 18% low and 21% (29 cases); index 1% high and 3% (34 cases); dielectric constant κ 3% low and 37% (76 cases); Tauc gap 13% low and 23% (31 cases, and 1 with no value). Over amorphous materials of all sorts, they were 1% high and 2% for 50 bond lengths, and 1% high and 13% for 53 coordination numbers. No formation energy or thermal conductivity was compared.", "properties": {"density": {"bar": "met", "least_change_taken_as_resolved": "12%"}, "Young's modulus": {"bar": "missed, with an error in a change of 21% (23% among films), against a bar of 11% and 64% for predicting no change", "least_change_taken_as_resolved": "26%"}, "refractive index": {"bar": "missed, with an error in a change of 4.1% among films, against a bar of 3.5% and 19% for predicting no change", "least_change_taken_as_resolved": "7%"}, "dielectric constant κ": {"bar": "missed, with an error in a change of 37% (45% among films), against a bar of 15% and 90% for predicting no change", "least_change_taken_as_resolved": "57%"}, "Tauc gap": {"bar": "missed, with an error in a change of 23%, against a bar of 9% and 39% for predicting no change", "least_change_taken_as_resolved": "26%"}, "mean bond length": {"bar": "missed, with an error in a change of 2.7% among films, against a bar of 2% and 22% for predicting no change", "least_change_taken_as_resolved": "4%"}, "mean coordination number": {"bar": "missed, with an error in a change of 13% (15% among films), against a bar of 10% and 69% for predicting no change", "least_change_taken_as_resolved": "17%"}}}, "atoms_in_the_cell": {"Al": 12, "O": 62, "Si": 22}, "density_g_per_cm3": 2.387, "youngs_modulus_gpa": 86.087, "mean_coordination": 4.118, "mean_bond_length_angstrom": 1.681, "formation_energy_ev_per_atom": -3.023, "static_dielectric_constant": 4.739, "refractive_index": 1.507, "tauc_gap_ev": 6.724, "bulk_modulus_gpa": 54.51, "shear_modulus_gpa": 34.802, "electronic_dielectric_constant": 2.245, "hse06_gap_between_levels_at_gamma_ev": 5.995, "failures": [], "structure_from_the_learned_potential": {"cubic_cell_side_angstrom": 11.069, "positions_angstrom": {"Al": [[4.631, 5.51, 8.037], [5.536, 9.89, 5.282], [3.817, 7.955, 3.885], [2.83, 7.88, 6.832], [0.296, 1.514, 8.965], [10.889, 10.534, 3.376], [8.244, 5.992, 7.159], [3.15, 10.217, 9.432], [5.435, 6.498, 5.596], [6.242, 3.868, 3.607], [3.185, 2.908, 8.061], [4.843, 3.146, 5.82]], "O": [[6.385, 8.519, 9.321], [8.826, 6.739, 3.459], [3.432, 8.265, 2.267], [0.326, 5.107, 8.572], [9.956, 7.976, 9.822], [1.588, 2.822, 8.939], [8.046, 8.65, 0.384], [4.446, 3.749, 4.11], [8.186, 4.057, 3.455], [6.484, 5.61, 4.284], [10.754, 1.407, 7.299], [4.014, 10.651, 4.843], [2.574, 9.189, 8.027], [6.193, 10.428, 0.112], [6.819, 1.052, 9.301], [0.057, 5.21, 5.876], [8.311, 0.881, 0.443], [1.415, 7.016, 7.177], [3.03, 5.018, 2.151], [9.863, 6.935, 7.442], [5.89, 9.602, 6.975], [10.22, 8.957, 3.194], [10.61, 1.576, 10.521], [10.277, 0.008, 4.955], [8.613, 5.278, 5.687], [10.556, 0.207, 1.818], [6.731, 11.045, 4.798], [3.319, 2.625, 6.416], [8.38, 1.373, 6.351], [4.342, 0.176, 8.815], [3.932, 6.249, 4.352], [5.264, 4.764, 6.537], [8.117, 6.21, 10.704], [1.492, 0.086, 8.952], [10.098, 7.133, 1.25], [1.575, 10.509, 3.622], [2.66, 8.567, 5.173], [5.798, 1.472, 6.881], [0.424, 6.744, 3.642], [4.273, 6.975, 7.051], [6.414, 2.639, 4.907], [1.753, 4.724, 10.857], [1.679, 10.776, 6.235], [9.633, 2.559, 1.881], [10.688, 4.443, 3.282], [1.962, 4.588, 4.428], [5.762, 5.792, 9.294], [5.972, 4.001, 1.959], [4.715, 2.694, 8.828], [6.906, 7.149, 6.908], [5.749, 1.83, 0.515], [8.107, 4.94, 8.468], [3.352, 6.674, 0.136], [10.966, 9.376, 7.762], [9.99, 2.488, 4.716], [5.373, 8.202, 4.712], [8.403, 9.033, 7.846], [5.476, 8.023, 0.661], [3.285, 9.285, 10.839], [4.262, 4.081, 0.056], [6.923, 3.88, 10.6], [3.018, 4.742, 8.47]], "Si": [[9.844, 1.262, 0.866], [2.464, 10.261, 4.893], [3.352, 4.868, 3.71], [9.071, 7.447, 0.045], [9.803, 8.414, 8.288], [6.833, 0.814, 10.922], [5.707, 3.451, 0.504], [1.277, 10.179, 7.644], [9.651, 3.224, 3.328], [3.154, 5.137, 0.557], [5.444, 1.293, 8.489], [3.851, 8.118, 0.727], [0.213, 6.023, 7.23], [6.94, 1.267, 5.691], [8.119, 5.547, 4.221], [6.816, 8.607, 7.767], [10.195, 7.438, 2.868], [1.603, 4.455, 9.294], [6.541, 8.891, 10.905], [0.517, 5.27, 4.316], [9.938, 1.272, 5.86], [7.203, 5.222, 9.762]]}}, "structure_relaxed_by_dft": {"cubic_cell_side_angstrom": 11.038, "positions_angstrom": {"Al": [[4.625, 5.505, 8.033], [5.539, 9.866, 5.253], [3.796, 7.923, 3.885], [2.828, 7.872, 6.819], [0.297, 1.524, 8.946], [10.872, 10.518, 3.367], [8.222, 5.963, 7.126], [3.124, 10.192, 9.413], [5.416, 6.481, 5.593], [6.22, 3.866, 3.592], [3.164, 2.917, 8.036], [4.848, 3.131, 5.826]], "O": [[6.35, 8.468, 9.296], [8.789, 6.742, 3.41], [3.407, 8.223, 2.269], [0.316, 5.122, 8.573], [9.963, 7.947, 9.785], [1.574, 2.828, 8.911], [8.035, 8.599, 0.373], [4.443, 3.735, 4.117], [8.141, 4.064, 3.426], [6.448, 5.612, 4.267], [10.736, 1.406, 7.283], [4.026, 10.647, 4.826], [2.557, 9.171, 8.011], [6.167, 10.376, 0.105], [6.797, 1.037, 9.259], [0.051, 5.151, 5.884], [8.279, 0.855, 0.434], [1.413, 6.998, 7.131], [3.036, 5.008, 2.159], [9.831, 6.92, 7.407], [5.889, 9.596, 6.947], [10.213, 8.94, 3.186], [10.565, 1.599, 10.488], [10.255, 0.008, 4.946], [8.599, 5.287, 5.641], [10.536, 0.232, 1.819], [6.734, 11.021, 4.761], [3.304, 2.631, 6.393], [8.356, 1.351, 6.368], [4.319, 0.163, 8.775], [3.892, 6.227, 4.382], [5.258, 4.755, 6.536], [8.141, 6.159, 10.664], [1.484, 0.099, 8.945], [10.115, 7.104, 1.24], [1.582, 10.517, 3.609], [2.658, 8.569, 5.165], [5.77, 1.485, 6.844], [0.42, 6.718, 3.665], [4.271, 6.969, 7.052], [6.421, 2.643, 4.888], [1.728, 4.692, 10.857], [1.704, 10.788, 6.225], [9.562, 2.564, 1.861], [10.646, 4.428, 3.271], [1.943, 4.534, 4.418], [5.773, 5.762, 9.277], [5.942, 3.988, 1.946], [4.693, 2.687, 8.8], [6.889, 7.125, 6.89], [5.714, 1.807, 0.502], [8.109, 4.893, 8.425], [3.333, 6.645, 0.119], [10.93, 9.373, 7.723], [9.914, 2.482, 4.702], [5.354, 8.177, 4.702], [8.376, 9.017, 7.844], [5.462, 7.971, 0.679], [3.274, 9.255, 10.814], [4.243, 4.059, 0.041], [6.922, 3.838, 10.57], [3.01, 4.747, 8.466]], "Si": [[9.801, 1.267, 0.86], [2.474, 10.266, 4.877], [3.337, 4.841, 3.72], [9.08, 7.409, 0.037], [9.783, 8.394, 8.255], [6.801, 0.793, 10.882], [5.686, 3.429, 0.493], [1.272, 10.177, 7.619], [9.594, 3.222, 3.309], [3.141, 5.112, 0.563], [5.418, 1.283, 8.454], [3.834, 8.081, 0.729], [0.211, 6.009, 7.211], [6.931, 1.269, 5.667], [8.083, 5.559, 4.183], [6.793, 8.583, 7.748], [10.184, 7.421, 2.857], [1.59, 4.455, 9.287], [6.523, 8.838, 10.881], [0.505, 5.234, 4.322], [9.907, 1.268, 5.852], [7.214, 5.178, 9.73]]}}, "run_times": ["melt and quench on the learned potential PET-MAD-S 1.6 (with VASP's single points, to correct its pressure), 5 runs (96 to 104 atoms): 5,794 to 7,646 s each on 4 vCPUs (AMD EPYC).", "r²SCAN+rVV10 relaxation in VASP, 6 runs (96 to 104 atoms): 206 to 444 s each on 16 vCPUs (AMD EPYC, Intel Xeon).", "r²SCAN response to a field in VASP, 4 runs (96 to 104 atoms): 847 to 1,836 s each on 16 vCPUs (AMD EPYC, Intel Xeon).", "r²SCAN+rVV10 force constants in VASP, 4 runs (96 to 104 atoms): 423 to 668 s each on 16 vCPUs (AMD EPYC, Intel Xeon).", "r²SCAN+rVV10 elastic constants in VASP, 6 runs (96 to 104 atoms): 647 to 1,533 s each on 16 vCPUs (AMD EPYC, Intel Xeon).", "HSE06 levels in VASP, 4 runs (96 to 104 atoms): 106 to 157 s each on 16 vCPUs (AMD EPYC, Intel Xeon).", "r²SCAN optical spectrum in VASP, 4 runs (96 to 104 atoms): 312 to 807 s each on 16 vCPUs (AMD EPYC, Intel Xeon).", "r²SCAN response to a field in VASP (again, by damped steps, as the Born charges had missed their sum rule), 2 runs (96 to 101 atoms): 926 to 1,454 s each on 16 vCPUs (AMD EPYC, Intel Xeon).", "melt and quench on the learned potential PET-MAD-S 1.6 (101 atoms): 3,654 s on 4 vCPUs (Intel Xeon)."]}